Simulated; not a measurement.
{"material": "amorphous Hf₈₄Ti₁₀Ta₆ oxide", "family": "amorphous high-κ oxides", "design": {"base": "Hf", "second": "Ti", "second_percent": 10, "third": "Ta", "third_percent": 6, "fourth": null, "fourth_percent": 0, "nitrogen": 0}, "nominal_atomic_percent": {"Hf": 27.72, "O": 67.0, "Ta": 1.98, "Ti": 3.3}, "method": "The learned potential PET-MAD-S 1.6 cooled 6 melts of about 100 atoms (starting temperature 4000 to 4500 K) at 88 to 99 K/ps, with its pressure corrected to DFT's, to 45% of their starting temperature, and then to 300 K in a few ps. r²SCAN+rVV10 then relaxed each glass's atoms and volume at 0 K. Springs kept the hot anions from pairing. So fast a quench leaves more disorder than a real glass has, and the composition may really crystallise or unmix. VASP then calculated the cells in r²SCAN+rVV10 at one k-point, without spin. A cell counts as relaxed if no force is over 0.15 eV/Å. A learned potential proposes how the ions follow a strain or a field, and directions in which it slides are pinned. That can leave one cell's modulus a fifth too high. The moduli are Voigt's averages, an upper bound. Neighbours are counted within 1.32 times the cation's usual distance to its three nearest anions, and their means are over the cations. The mean bond length averages each kind of bond's median. The formation energy is from the elements' crystals and molecules, whose runs had their own cutoff and k-meshes, with no correction. The electrons' responses are plain r²SCAN's. The spectrum is of independent electrons on a finer mesh, with the empty bands raised by HSE06's shift. Tauc's line is fitted where α is 30,000 to 200,000 per cm, and no gap is given where it ends well below the cells' lowest transitions. The index is at 633 nm, from ε∞ in a finite field, with that spectrum's dispersion.", "check_against_measurements": {"summary": "Against measurements on dense films and bulk glasses of oxides and oxynitrides, this method's mean error, and its root-mean-square error in a change, were: density 1% low and 5% (45 cases); Young's modulus 18% low and 21% (29 cases); index 1% high and 3% (34 cases); dielectric constant κ 3% low and 37% (76 cases); Tauc gap 13% low and 23% (31 cases, and 1 with no value). Over amorphous materials of all sorts, they were 1% high and 2% for 50 bond lengths, and 1% high and 13% for 53 coordination numbers. No formation energy or thermal conductivity was compared.", "properties": {"density": {"bar": "met", "least_change_taken_as_resolved": "12%"}, "Young's modulus": {"bar": "missed, with an error in a change of 21% (23% among films), against a bar of 11% and 64% for predicting no change", "least_change_taken_as_resolved": "26%"}, "refractive index": {"bar": "missed, with an error in a change of 4.1% among films, against a bar of 3.5% and 19% for predicting no change", "least_change_taken_as_resolved": "7%"}, "dielectric constant κ": {"bar": "missed, with an error in a change of 37% (45% among films), against a bar of 15% and 90% for predicting no change", "least_change_taken_as_resolved": "57%"}, "Tauc gap": {"bar": "missed, with an error in a change of 23%, against a bar of 9% and 39% for predicting no change", "least_change_taken_as_resolved": "26%"}, "mean bond length": {"bar": "missed, with an error in a change of 2.7% among films, against a bar of 2% and 22% for predicting no change", "least_change_taken_as_resolved": "4%"}, "mean coordination number": {"bar": "missed, with an error in a change of 13% (15% among films), against a bar of 10% and 69% for predicting no change", "least_change_taken_as_resolved": "17%"}}}, "density_g_per_cm3": {"mean": 8.769, "standard_error": 0.05, "cells": 6}, "youngs_modulus_gpa": {"mean": 136.09, "standard_error": 4.698, "cells": 6}, "refractive_index": {"mean": 2.109, "standard_error": 0.008, "cells": 4}, "static_dielectric_constant": {"mean": 18.56, "standard_error": 0.247, "cells": 4}, "tauc_gap_ev": {"mean": 4.69, "standard_error": 0.074, "cells": 4}, "mean_coordination": {"mean": 6.258, "standard_error": 0.037, "cells": 6}, "mean_bond_length_angstrom": {"mean": 2.082, "standard_error": 0.003, "cells": 6}, "formation_energy_ev_per_atom": {"mean": -3.64, "standard_error": 0.006, "cells": 6}, "reuss_lower_bound_on_youngs_modulus_gpa": 117.656, "neighbours": {"Hf": {"O": {"number": 6.428, "median_distance_angstrom": 2.106}}, "O": {"Hf": {"number": 2.654, "median_distance_angstrom": 2.106}, "Ta": {"number": 0.167, "median_distance_angstrom": 1.969}, "Ti": {"number": 0.261, "median_distance_angstrom": 1.906}}, "Ta": {"O": {"number": 5.583, "median_distance_angstrom": 1.969}}, "Ti": {"O": {"number": 5.25, "median_distance_angstrom": 1.906}}}, "spectrum": {"note": "Near and below the gap it includes the defect states that so fast a quench leaves.", "photon_energy_ev": [3.7, 4.2, 4.7, 5.2, 5.7, 6.2, 6.7, 7.2, 7.7], "epsilon_2": [0.0, 0.0, 0.013, 0.233, 0.861, 1.518, 2.414, 3.618, 4.696]}, "notes_on_the_results": {"remarks": ["HSE06's highest filled and lowest empty levels at Γ, which may be a defect's, lie 4.67, 4.63, 4.75, 4.77 eV apart in the cells. It puts the six levels on each side of the gap 1.23 eV further apart, on average, than r²SCAN does.", "Tauc's line is fitted to the cells' mean r²SCAN spectrum of independent electrons, raised by that much, where α is 30,000 to 200,000 cm⁻¹. α first reaches 10,000 cm⁻¹ at 4.95 eV and 100,000 cm⁻¹ at 5.75 eV.", "The cells' own indices are 2.086, 2.114, 2.120, 2.117, and those cells' mean density is 8.786 g/cm³."]}, "run_times": ["melt and quench on the learned potential PET-MAD-S 1.6 (with VASP's single points, to correct its pressure), 6 runs (100 atoms): 5,341 to 12,214 s each on 4 vCPUs (AMD EPYC, Intel Xeon).", "r²SCAN+rVV10 relaxation in VASP, 6 runs (100 atoms): 528 to 2,968 s each on 16 vCPUs (AMD EPYC, Intel Xeon).", "r²SCAN response to a field in VASP, 4 runs (100 atoms): 923 to 1,735 s each on 16 vCPUs (AMD EPYC, Intel Xeon).", "r²SCAN+rVV10 force constants in VASP, 4 runs (100 atoms): 644 to 1,029 s each on 16 vCPUs (AMD EPYC, Intel Xeon).", "r²SCAN+rVV10 elastic constants in VASP, 6 runs (100 atoms): 913 to 1,662 s each on 16 vCPUs (AMD EPYC, Intel Xeon).", "HSE06 levels in VASP, 4 runs (100 atoms): 269 to 381 s each on 16 vCPUs (AMD EPYC, Intel Xeon).", "r²SCAN optical spectrum in VASP, 4 runs (100 atoms): 681 to 1,308 s each on 16 vCPUs (AMD EPYC)."]}